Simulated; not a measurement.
{"material": "amorphous Ga₀.₈Nb₀.₂O₁.₇ on GaN", "family": "amorphous insulators on GaN and silicon carbide", "design": {"channel": "GaN", "host": "Ga", "guest": "Nb", "share": 0.2, "nitrogen": 0}, "what": "one cell of amorphous Ga₀.₈Nb₀.₂O₁.₇", "formula": "Ga35Nb9O75", "method": "Quenched from the melt with the learned potential PET-MAD, which also gave the vibrations, and relaxed with its cell in r²SCAN (our DFT code). The gap with vibrations is from one snapshot, so its difference from the gap at rest is noisy. A gap is at Γ. It passes over one filled level for every 20 anions, and up to as many empty ones that are spread over fewer than ten atoms. The optical permittivity is from r²SCAN in VASP.", "check_against_measurements": {"summary": "Barriers for holes were compared with 18 photoemission values from three groups, mostly of simple oxides on GaN. A change of insulator within one group's values was 0.63 eV off, against 1.03 eV for predicting no change, but among the metal oxides alone it was hardly better than predicting no change. Barriers for electrons failed the same check (1.6 eV off, no better than no change), and oxynitrides, the interface's own dipole and the other properties are unchecked.", "properties": {"barrier for holes": {"bar": "missed, with an error in a change of 0.63 eV, where 0.5 was allowed and predicting no change gives 1.03", "least_change_taken_as_resolved": "0.65 eV"}}, "failed": {"barrier for electrons": "an error in a change of 1.63 eV, against a bar of 0.50 and 1.60 for predicting no change"}}, "known_limit": "Against 12 measured cases on GaN and SiC, ten of this method's conduction edges were within about 0.8 eV, as often high as low. MgO's was about 3 eV too low, and that of an oxide of Al and Ti 1.5 eV too high. So a change in the barrier for electrons between insulators was no better than predicting none.", "caveats": ["By our own rule, a cell is partly crystallised if its cations' strongest Bragg peak is over half a perfect crystal's. Glassy ones have 0.15 to 0.4 of it, and some lie between.", "The hybrid's gaps of these glasses can miss those of real films by about 2 eV either way. Silica's is 9.9 eV against a measured 8.9 (Afanas'ev and Stesmans, 2000), and MgO's barriers on GaN are 2.3 eV for holes and 0.1 for electrons, against a measured 1.2 and 2.8 (Supardan and colleagues, 2019)."], "quench_ps": 14.7, "partly_crystallised": false, "density_g_cm3": 4.755, "optical_permittivity_zz": 3.64, "gap_ev": {"r2scan": 3.277, "hse06": 4.421, "dielectric_dependent_pbe0": 5.416, "dielectric_dependent_pbe0_with_vibrations": 5.156}, "cations": {"Ga": {"anions_around": 4.514, "median_bond_angstrom": 1.886}, "Nb": {"anions_around": 5.556, "median_bond_angstrom": 1.999}}, "largest_force_left_ev_angstrom": 0.05, "structure_from_learned_potential": {"lattice_angstrom": [[11.628, 0.0, 0.0], [0.0, 11.628, 0.0], [0.0, 0.0, 11.628]], "sites_fractional": [["O", 0.6134, 0.9538, 0.5103], ["Ga", 0.8372, 0.6978, 0.4276], ["Nb", 0.2944, 0.0601, 0.6476], ["Ga", 0.6094, 0.2005, 0.2355], ["Nb", 0.1922, 0.5615, 0.8118], ["O", 0.981, 0.0613, 0.894], ["O", 0.8851, 0.6484, 0.6753], ["O", 0.8685, 0.8159, 0.5269], ["O", 0.8197, 0.4848, 0.8644], ["Ga", 0.2355, 0.3047, 0.47], ["O", 0.5735, 0.5899, 0.8319], ["Ga", 0.4863, 0.9863, 0.1319], ["O", 0.9132, 0.3934, 0.2932], ["O", 0.8345, 0.3752, 0.0608], ["Ga", 0.0116, 0.4412, 0.403], ["Ga", 0.5356, 0.6939, 0.7224], ["O", 0.5229, 0.3173, 0.1788], ["Ga", 0.8979, 0.2816, 0.1726], ["O", 0.5842, 0.0279, 0.7835], ["Ga", 0.7534, 0.0944, 0.0457], ["O", 0.2059, 0.1648, 0.5388], ["O", 0.6831, 0.7244, 0.3884], ["O", 0.3313, 0.5889, 0.7292], ["O", 0.8044, 0.7566, 0.8373], ["O", 0.7035, 0.497, 0.2484], ["O", 0.446, 0.8386, 0.4285], ["Ga", 0.457, 0.3282, 0.0289], ["O", 0.1893, 0.1693, 0.931], ["Nb", 0.1076, 0.5783, 0.1779], ["O", 0.2261, 0.4314, 0.8886], ["O", 0.5668, 0.917, 0.2539], ["O", 0.6115, 0.0984, 0.1114], ["Ga", 0.8093, 0.5182, 0.1251], ["O", 0.1094, 0.5294, 0.6761], ["O", 0.0566, 0.2487, 0.1322], ["O", 0.4412, 0.9523, 0.9858], ["O", 0.7524, 0.2574, 0.2606], ["O", 0.1782, 0.8609, 0.3492], ["Ga", 0.6449, 0.7783, 0.2394], ["Nb", 0.8677, 0.3343, 0.8818], ["O", 0.8547, 0.2988, 0.7271], ["O", 0.0192, 0.9361, 0.1969], ["Nb", 0.0271, 0.1461, 0.4956], ["Ga", 0.1552, 0.3162, 0.003], ["Ga", 0.9372, 0.7918, 0.1707], ["O", 0.169, 0.9148, 0.9983], ["Ga", 0.3402, 0.8318, 0.8934], ["Ga", 0.7599, 0.3851, 0.3518], ["Nb", 0.5666, 0.6273, 0.9839], ["O", 0.8782, 0.1707, 0.5354], ["O", 0.0361, 0.6241, 0.8816], ["O", 0.1222, 0.742, 0.1355], ["O", 0.124, 0.4655, 0.0794], ["Ga", 0.3014, 0.195, 0.21], ["O", 0.6182, 0.7937, 0.9755], ["O", 0.4115, 0.7049, 0.9935], ["Ga", 0.6649, 0.0247, 0.641], ["Ga", 0.5768, 0.7749, 0.5028], ["O", 0.2863, 0.9673, 0.8038], ["O", 0.3424, 0.8531, 0.1782], ["O", 0.5297, 0.2758, 0.9034], ["O", 0.4169, 0.083, 0.2412], ["Ga", 0.0272, 0.8476, 0.4316], ["Ga", 0.073, 0.7802, 0.9232], ["O", 0.5424, 0.6726, 0.1786], ["Ga", 0.0309, 0.0977, 0.1826], ["Ga", 0.5617, 0.9124, 0.8863], ["O", 0.74, 0.3893, 0.5017], ["O", 0.2831, 0.602, 0.2081], ["O", 0.8047, 0.9726, 0.7004], ["O", 0.134, 0.5102, 0.328], ["O", 0.6546, 0.7763, 0.647], ["O", 0.4659, 0.8177, 0.7918], ["Nb", 0.4997, 0.0134, 0.3958], ["O", 0.3947, 0.1626, 0.7105], ["Ga", 0.5369, 0.184, 0.782], ["Ga", 0.3071, 0.5198, 0.352], ["O", 0.7236, 0.6118, 0.0319], ["O", 0.4607, 0.5054, 0.3406], ["O", 0.7754, 0.81, 0.1571], ["O", 0.9412, 0.803, 0.0121], ["O", 0.6454, 0.1857, 0.6528], ["Ga", 0.8117, 0.8003, 0.6778], ["O", 0.7509, 0.9656, 0.9506], ["Ga", 0.7802, 0.8077, 0.9886], ["Ga", 0.1089, 0.8894, 0.6486], ["O", 0.9464, 0.7624, 0.3272], ["Ga", 0.0153, 0.6242, 0.5947], ["O", 0.9364, 0.5688, 0.4649], ["Ga", 0.544, 0.4799, 0.2167], ["O", 0.2755, 0.2978, 0.3213], ["O", 0.4965, 0.6475, 0.5768], ["O", 0.019, 0.3283, 0.9069], ["O", 0.1986, 0.0655, 0.1837], ["Ga", 0.2909, 0.809, 0.456], ["O", 0.1319, 0.0695, 0.705], ["O", 0.3917, 0.0562, 0.5016], ["Ga", 0.8856, 0.6191, 0.83], ["O", 0.071, 0.3224, 0.4867], ["O", 0.3055, 0.4395, 0.5051], ["O", 0.8756, 0.1217, 0.1374], ["O", 0.7795, 0.1816, 0.9105], ["Nb", 0.1861, 0.8992, 0.1771], ["O", 0.0411, 0.9785, 0.5226], ["O", 0.2213, 0.7242, 0.8794], ["Ga", 0.3551, 0.573, 0.5762], ["O", 0.5022, 0.488, 0.0544], ["O", 0.5871, 0.1444, 0.382], ["Ga", 0.8382, 0.0436, 0.8371], ["O", 0.051, 0.8699, 0.7899], ["O", 0.0914, 0.7569, 0.5529], ["O", 0.2854, 0.6521, 0.4568], ["Ga", 0.3872, 0.7024, 0.1507], ["O", 0.2621, 0.8974, 0.5902], ["Nb", 0.1381, 0.0361, 0.8745], ["Ga", 0.7693, 0.274, 0.5987], ["O", 0.3096, 0.2869, 0.0774], ["O", 0.0195, 0.1321, 0.3432], ["O", 0.9407, 0.6032, 0.1646]]}, "structure_after_r2scan": {"lattice_angstrom": [[11.602, -0.054, -0.004], [-0.054, 11.522, -0.007], [-0.004, -0.007, 11.694]], "sites_fractional": [["O", 0.6152, 0.9558, 0.5104], ["Ga", 0.8369, 0.6975, 0.4294], ["Nb", 0.295, 0.0608, 0.6456], ["Ga", 0.6067, 0.1978, 0.2349], ["Nb", 0.192, 0.5628, 0.8121], ["O", 0.9811, 0.0631, 0.8929], ["O", 0.8845, 0.6481, 0.6758], ["O", 0.8676, 0.8165, 0.5276], ["O", 0.8138, 0.4823, 0.859], ["Ga", 0.2346, 0.3033, 0.47], ["O", 0.5725, 0.5894, 0.8313], ["Ga", 0.4824, 0.9829, 0.1337], ["O", 0.914, 0.3927, 0.2911], ["O", 0.8362, 0.376, 0.0581], ["Ga", 0.0102, 0.4409, 0.4027], ["Ga", 0.5333, 0.6938, 0.7224], ["O", 0.5196, 0.316, 0.181], ["Ga", 0.8976, 0.2811, 0.1694], ["O", 0.5843, 0.029, 0.7832], ["Ga", 0.7511, 0.0942, 0.0451], ["O", 0.2037, 0.1637, 0.5393], ["O", 0.6832, 0.7235, 0.3893], ["O", 0.3313, 0.5944, 0.7293], ["O", 0.8035, 0.7567, 0.8377], ["O", 0.7045, 0.4975, 0.247], ["O", 0.4467, 0.8377, 0.4308], ["Ga", 0.4575, 0.3273, 0.0299], ["O", 0.1899, 0.1728, 0.9279], ["Nb", 0.1086, 0.5779, 0.1798], ["O", 0.2292, 0.4337, 0.8894], ["O", 0.5661, 0.9167, 0.2558], ["O", 0.6091, 0.0965, 0.1104], ["Ga", 0.8091, 0.5189, 0.1232], ["O", 0.1091, 0.5284, 0.677], ["O", 0.0564, 0.2491, 0.1296], ["O", 0.4416, 0.9514, 0.9856], ["O", 0.7509, 0.2566, 0.2557], ["O", 0.1803, 0.861, 0.3499], ["Ga", 0.6456, 0.7783, 0.2415], ["Nb", 0.8683, 0.3337, 0.8795], ["O", 0.8595, 0.2953, 0.7248], ["O", 0.0201, 0.9343, 0.1983], ["Nb", 0.0242, 0.146, 0.4915], ["Ga", 0.1554, 0.3178, 0.002], ["Ga", 0.9359, 0.79, 0.1722], ["O", 0.1677, 0.9168, 0.9995], ["Ga", 0.3413, 0.8339, 0.8926], ["Ga", 0.7605, 0.3834, 0.3488], ["Nb", 0.5663, 0.6267, 0.9823], ["O", 0.8746, 0.1694, 0.5301], ["O", 0.0346, 0.623, 0.8808], ["O", 0.1246, 0.7422, 0.1363], ["O", 0.1251, 0.4664, 0.08], ["Ga", 0.3034, 0.1975, 0.2103], ["O", 0.6172, 0.7937, 0.9787], ["O", 0.4119, 0.7018, 0.994], ["Ga", 0.6656, 0.0255, 0.642], ["Ga", 0.5773, 0.7731, 0.5037], ["O", 0.2866, 0.9682, 0.8044], ["O", 0.3452, 0.8549, 0.1774], ["O", 0.5283, 0.2759, 0.9039], ["O", 0.4181, 0.0848, 0.2422], ["Ga", 0.0294, 0.8471, 0.4314], ["Ga", 0.0721, 0.7804, 0.9239], ["O", 0.5431, 0.6712, 0.1792], ["Ga", 0.0305, 0.0972, 0.1807], ["Ga", 0.5645, 0.9143, 0.8886], ["O", 0.7434, 0.3896, 0.4985], ["O", 0.2839, 0.6019, 0.2094], ["O", 0.8047, 0.9733, 0.7013], ["O", 0.134, 0.5102, 0.3295], ["O", 0.6535, 0.7779, 0.6477], ["O", 0.4676, 0.8183, 0.7938], ["Nb", 0.502, 0.0137, 0.3974], ["O", 0.3957, 0.1643, 0.7092], ["Ga", 0.5378, 0.186, 0.7811], ["Ga", 0.3074, 0.5195, 0.3536], ["O", 0.7264, 0.6138, 0.0296], ["O", 0.461, 0.5051, 0.3409], ["O", 0.7751, 0.8112, 0.1585], ["O", 0.9411, 0.8018, 0.0141], ["O", 0.6458, 0.1882, 0.6528], ["Ga", 0.8115, 0.8003, 0.6781], ["O", 0.7495, 0.9643, 0.9499], ["Ga", 0.7798, 0.8043, 0.99], ["Ga", 0.108, 0.891, 0.6501], ["O", 0.9463, 0.7613, 0.3286], ["Ga", 0.0148, 0.6228, 0.5962], ["O", 0.9354, 0.5677, 0.4663], ["Ga", 0.5443, 0.4812, 0.2174], ["O", 0.273, 0.299, 0.3216], ["O", 0.4971, 0.6448, 0.5772], ["O", 0.0196, 0.334, 0.9062], ["O", 0.1988, 0.0667, 0.1841], ["Ga", 0.2912, 0.8091, 0.458], ["O", 0.1325, 0.0665, 0.705], ["O", 0.3913, 0.0571, 0.5005], ["Ga", 0.8834, 0.618, 0.8295], ["O", 0.0695, 0.3219, 0.4863], ["O", 0.3065, 0.4376, 0.5063], ["O", 0.8752, 0.119, 0.1351], ["O", 0.7779, 0.1819, 0.9102], ["Nb", 0.1872, 0.8998, 0.1775], ["O", 0.042, 0.979, 0.5218], ["O", 0.2213, 0.725, 0.882], ["Ga", 0.3539, 0.5718, 0.5778], ["O", 0.5051, 0.4866, 0.0547], ["O", 0.5888, 0.1468, 0.3834], ["Ga", 0.8379, 0.0434, 0.8378], ["O", 0.0496, 0.8686, 0.7907], ["O", 0.0907, 0.7574, 0.5536], ["O", 0.285, 0.6512, 0.4585], ["Ga", 0.3885, 0.7024, 0.1503], ["O", 0.2633, 0.896, 0.5924], ["Nb", 0.1385, 0.0368, 0.8745], ["Ga", 0.7714, 0.2753, 0.5976], ["O", 0.3092, 0.2876, 0.0776], ["O", 0.0177, 0.1315, 0.3401], ["O", 0.9414, 0.6042, 0.1652]]}, "run_times": ["r²SCAN and HSE06 on the channel's crystal in our DFT code (4 atoms): 11 s on 16 vCPUs (Intel Xeon).", "melt, quench and vibrations of the glass with PET-MAD, 6 runs (119 atoms): 2,538 to 2,994 s each on 4 vCPUs (AMD EPYC).", "r²SCAN relaxation of the glass in our DFT code, 6 runs (119 atoms): 226 to 784 s each on 16 vCPUs (AMD EPYC).", "levels of the glass in our DFT code, once with HSE06 and twice with dielectric-dependent PBE0, 6 runs (119 atoms): 378 to 863 s each on 16 vCPUs (AMD EPYC, Intel Xeon).", "melt and quench of the insulator on the channel with PET-MAD, 10 runs (301 atoms): 961 to 3,075 s each on 16 vCPUs (AMD EPYC, Intel Xeon).", "r²SCAN relaxation of the stack in our DFT code, 10 runs (391 atoms): 433 to 1,343 s each on 16 vCPUs (AMD EPYC, Intel Xeon)."]}